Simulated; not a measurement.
{"material": "Fm-3m ThSe(100) on Pa-3 CuS₂(100)", "family": "joints between two conductors", "design": {"substrate": "CuS2", "film": "ThSe", "fit": 1}, "method": "One abrupt interface between two stoichiometric slabs in vacuum, at 0 K, with the film strained to the substrate. Indices are on the axes of each space group's standard setting. Each crystal was relaxed beforehand in r²SCAN+rVV10 in VASP. The learned potential PET-MAD ranked its faces and endings, and with D3 chose the arrangement, and but for magnetic metals and some other magnets set the film's thinning and inner displacements and each slab's far face, which DFT holds as they are. r²SCAN+rVV10 in our DFT code (PAW, 480 eV, dipole correction) relaxed up to 6 Å on each side of the interface, and the same atoms of each slab alone, for up to three pairs of endings. The values are those of the pair with the highest work of separation less the cost of its two cuts, which is the potential's less what the bare slabs gain in DFT.", "check_against_measurements": {"summary": "The works were compared with published values for 30 pairs. The 6 pairs of solid elements, whose values rest on estimated surface energies, were 0.27 J/m² off (root mean square), but the 24 of a metal on a carbide, nitride or boride, mostly measured as liquid drops and then raised by 28% (the median by which the solid metals' calculated surface energies exceed their liquids' measured surface tensions), were 1.3 J/m² too high on average, and their differences hardly beat predicting none (1.15 against 1.26 J/m²). The work functions of 41 faces, nearly all of elements, were 0.31 eV off, and 0.11 eV too low on average. Works between other compounds, and the distance, are unchecked. About a fifth of the library was added after this comparison: most of its magnets, ordered alloys and semimetals, every crystal of over 24 atoms, and those with Pr, Nd or a noble gas.", "properties": {"work of separation": {"bar": "missed, with an error in a change of 1.18 J/m², against a bar of 0.45 and 1.44 for predicting no change", "least_change_taken_as_resolved": "1.45 J/m²"}, "contact potential": {"bar": "missed, with an error in a change of 0.41 eV, against a bar of 0.30 and 0.82 for predicting no change", "least_change_taken_as_resolved": "0.45 eV"}}}, "warnings": ["Nothing tests how far the two crystals would react in time, or whether this interface could be grown. Other faces, endings or oxygen contents can give very different values."], "caution": "Some of these results are doubtful; see the notes after them.", "substrate": {"formula": "CuS2", "space_group": "Pa-3", "lattice_lengths_A": [5.761, 5.761, 5.761], "face": "(100)", "cells_in_the_ending": 1, "outer_planes_before_relaxing": "S₂, Cu₂ at 0.6 Å, S₂ at 1.2 Å, S₂ at 2.9 Å", "on_the_relaxed_bare_face": "each element's outermost atom lies at a depth of 0.0 Å for S and 0.7 Å for Cu", "bare_work_function_eV": 5.3}, "film": {"formula": "ThSe", "space_group": "Fm-3m", "lattice_lengths_A": [5.926, 5.926, 5.926], "face": "(100)", "cells_in_the_ending": 1, "outer_planes_before_relaxing": "ThSe, ThSe at 3.0 Å", "on_the_relaxed_bare_face": "each element's outermost atom lies at a depth of 0.0 Å for Se and 0.7 Å for Th", "note": "The lattice lengths are the unstrained crystal's, and the bare levels the strained film's.", "bare_work_function_eV": 2.86}, "fit": "2 cells of ThSe(100) on 1 of CuS₂(100), with [010] along [010], in 33.2 Å² and 40 atoms; the film is strained by −2.8% and −2.8% in the plane and +1.3% along its normal", "values": {"work_of_separation_J_per_m2": 2.26, "shortest_distance_across_A": 2.55, "contact_potential_eV": -2.44}, "standard_errors": {}, "definitions": {"work_of_separation_J_per_m2": "The energy to part the interface into two relaxed slabs, with the film still strained.", "shortest_distance_across_A": "The shortest distance between an atom of the substrate and one of the film.", "contact_potential_eV": "The film's work function less the substrate's, on the bare faces that join."}, "search": ["the learned potential PET-MAD, with D3's dispersion, relaxed 32 placings, and has a work of separation of 2.44 J/m² for this one", "CuS₂ ends, before relaxing and in one cell of its face, in S₂, Cu₂ at 0.6 Å, S₂ at 1.2 Å, S₂ at 2.9 Å", "ThSe ends, before relaxing and in one cell of its face, in ThSe, ThSe at 3.0 Å"], "other_endings": [], "bonding": "shortest distance across 2.55 Å (Th–S, the film's atom first); contacts within 1.17 times their covalent radii and 0.7 Å of both atoms' shortest: Th–S 21.1 per nm² at 2.55–3.16 Å, Th–Cu 3.0 per nm² at 3.04 Å", "structure": {"cell_A": [[5.761, 0.0, 0.0], [0.0, 5.761, 0.0], [0.0, 0.0, 38.4]], "symbols": "S S Cu Cu S S S S Cu Cu S S S S Cu Cu S S S S Cu Cu S S Th Se Th Se Th Se Th Se Th Se Th Se Th Se Th Se", "substrate_atoms": 24, "positions_from_the_learned_potential_A": [[3.49, 3.61, 7.68], [5.15, 0.73, 7.68], [5.65, 2.95, 8.47], [2.98, 0.07, 8.47], [2.28, 2.37, 8.75], [0.6, 5.25, 8.75], [3.48, 5.16, 10.65], [5.16, 2.27, 10.65], [0.02, 5.76, 11.16], [2.85, 2.88, 11.16], [2.29, 0.59, 11.78], [0.59, 3.47, 11.78], [3.49, 3.42, 13.48], [5.12, 0.59, 13.61], [0.01, 2.9, 14.08], [2.85, 5.67, 14.03], [2.28, 2.19, 14.59], [0.55, 5.18, 14.77], [3.1, 4.96, 16.48], [5.42, 2.32, 16.79], [1.21, 0.6, 16.78], [3.17, 2.67, 16.58], [2.46, 1.62, 18.65], [0.07, 3.77, 18.42], [0.83, 5.37, 30.0], [0.82, 2.49, 30.72], [0.83, 2.51, 27.57], [0.83, 5.39, 27.08], [0.9, 5.17, 24.15], [0.75, 2.3, 23.98], [0.73, 2.24, 20.73], [0.77, 5.16, 21.14], [3.71, 2.49, 30.0], [3.7, 5.38, 30.72], [3.71, 5.39, 27.57], [3.71, 2.51, 27.08], [3.63, 2.62, 24.22], [3.77, 5.49, 24.4], [3.06, 4.61, 19.01], [3.63, 2.71, 21.37]], "relaxed_positions_A": [[3.49, 3.61, 7.68], [5.15, 0.73, 7.68], [5.65, 2.95, 8.47], [2.98, 0.07, 8.47], [2.28, 2.37, 8.75], [0.6, 5.25, 8.75], [3.48, 5.16, 10.65], [5.16, 2.27, 10.65], [0.02, 5.76, 11.16], [2.85, 2.88, 11.16], [2.29, 0.59, 11.78], [0.59, 3.47, 11.78], [3.47, 3.45, 13.43], [5.13, 0.61, 13.58], [-0.0, 2.91, 14.05], [2.86, 5.71, 14.02], [2.26, 2.23, 14.58], [0.53, 5.19, 14.76], [3.15, 4.97, 16.37], [5.44, 2.29, 16.86], [1.25, 0.62, 16.72], [3.18, 2.66, 16.59], [2.48, 1.63, 18.66], [0.09, 3.71, 18.42], [0.84, 5.29, 29.93], [0.83, 2.41, 30.65], [0.84, 2.43, 27.5], [0.84, 5.31, 27.01], [0.86, 5.3, 24.05], [0.85, 2.41, 24.17], [0.87, 2.36, 20.92], [0.9, 5.28, 21.1], [3.72, 2.41, 29.93], [3.71, 5.29, 30.65], [3.72, 5.31, 27.5], [3.72, 2.43, 27.01], [3.73, 2.43, 24.12], [3.74, 5.31, 24.35], [3.07, 4.64, 18.9], [3.76, 2.95, 21.34]], "largest_force_eV_per_A": 0.06}, "notes_on_the_results": {"warnings": ["The joined cell has rearranged, moving an atom of S in CuS₂ by 1.6 Å and an atom of Th in ThSe by 2.4 Å, and another search could end elsewhere.", "The crystals have begun to react or mix, and the values include that. These atoms have lost at least half of their shortest bonds to their own crystal, and are bonded to the other: 2 S of CuS₂ (from S to Th) and 1 Th of ThSe (from Se to S).", "In the joined cell, through much of the slab of ThSe, some distances between neighbours have changed by about 0.3 Å beyond any strain, so it may no longer have the structure that is named."]}, "run_times": ["structure search with the learned potential PET-MAD and D3 (40 atoms): 151 s on 16 vCPUs (AMD EPYC).", "r²SCAN+rVV10 relaxation of a slab in our DFT code, 3 runs (16 to 40 atoms): 24 to 250 s each on 16 vCPUs (AMD EPYC).", "r²SCAN+rVV10 single point of a slab in our DFT code, 3 runs (16 to 40 atoms): 14 to 47 s each on 16 vCPUs (AMD EPYC)."]}